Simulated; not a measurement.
{"material": "amorphous SiO₂/largely crystalline HfO₂ with an oxide layer of 50% Al and 50% Tm", "family": "dipole layers between amorphous silica and largely crystalline hafnia", "design": {"dopant": "Tm", "codopant": "Al", "share": 50}, "added_cations_1e14_per_cm2": {"Al": 3.63, "Tm": 3.63}, "method": "Learned potentials made this structure. NEP89 quenched the two films, and PET-MAD relaxed them, and then, with every mass set to 25 u, melted the middle of the stack at 5000 K, held it at 3200 K for 4.5 ps, cooled it to 1400 K in 9 ps and then to 100 K, and relaxed it. r²SCAN in our DFT code at 500 eV (PAW, Γ point, dipole correction) then relaxed it for up to 12 steps, towards 0.12 eV/Å. Atoms tagged 0 stayed where the potentials put them, and those tagged 2 moved as one body. The undoped stacks' and crystalline oxides' values were calculated beforehand in our DFT code, with the same PAW files. A threshold shift is the vacuum step of a blank, which is the same stack with a layer of HfO₂, less this stack's. The learned potential is poor for open 4f shells, so it melted Lu in place of Tm, and only the DFT relaxation tells the two apart. There Tm is trivalent, with its 4f electrons held in the core, so their levels are left out of the gap.", "check_against_measurements": "This method missed its check: for six elements, differences between mean shifts were 0.32 V off, where 0.25 was allowed and predicting no change gives 0.44. That supports a large change's direction, and not its size. The other quantities are unchecked. Measured with Al alone, in other stacks: +40 mV for each 10¹⁴/cm² (Suarez-Segovia et al., IEEE Electron Device Letters), and +0.12 V for 0.56 nm of its oxide (Zheng et al., IEEE Transactions on Electron Devices, 2022). No measured shift was compared for Tm.", "limits": "There is no silicon channel, gate metal or fixed charge, and the layer was put at the interface by hand. The potentials have no explicit long-range electrostatics. PET-MAD's energies favour large dipoles more than r²SCAN's do, so it probably exaggerates differences between layers. The slab's free faces can set its gap. The melt's height is fixed by an assumed volume for each oxide, which the added thickness mostly repeats.", "note": "This is one small glass. Its step scatters from glass to glass by 0.6 to 1.2 V, depending on the layer, so only the mean of many is a prediction. A state's shares are as our DFT code divides it among the atoms, and another division would give other shares.", "caution": "Some of these results are doubtful; see the notes after them.", "zero_of_the_shifts": "The blank only adds HfO₂ to HfO₂, which should shift nothing, yet its vacuum step lies 0.26 ± 0.05 V from that of the stack with no layer, for an unknown cause. So the zero of these shifts is unsure by about that much, and those from the blank were mostly more negative than the measured ones. This layer's mean shift is negative from the blank and positive from the stack with no layer, so the calculation doesn't show which way it moves a threshold.", "threshold_shift_of_all_cells_V": {"mean": -0.088, "standard_error": 0.086, "cells": 127, "mean_from_the_stack_with_no_layer": 0.173}, "r2SCAN": {"vacuum_step_hafnia_less_silica_eV": -1.304, "slab_gap_eV": 4.472, "highest_filled_state_shares": {"O": 0.95, "Si": 0.0, "Hf": 0.05, "Tm": 0.0, "Al": 0.0}, "lowest_empty_state_shares": {"O": 0.41, "Si": 0.0, "Hf": 0.59, "Tm": 0.0, "Al": 0.0}, "threshold_shift_V": -0.602, "largest_force_left_eV_per_angstrom": 0.167, "dopants": {"Al": {"effective_coordination_number": 4.07, "oxygen_bond_angstrom": 1.771, "share_of_its_oxygens_on_Si": 0.44, "share_of_its_oxygens_on_Hf": 0.56}, "Tm": {"effective_coordination_number": 5.22, "oxygen_bond_angstrom": 2.206, "share_of_its_oxygens_on_Si": 0.42, "share_of_its_oxygens_on_Hf": 0.79}}, "Si_O_Si_bridges": 40, "oxygens_on_one_Si": 16, "O_O_bonds": 0}, "structure_from_the_learned_potentials": {"cell_angstrom": [10.5, 10.5, 29.0], "elements": "O O O O O Si O Si O O O O Si O Si O Si O Si O O O O Si O Si Si Si O Si O O O Si O Si Si O Si Si O O Si O O Si O Si O O O O O O O Si Si O O O O Si O O O O O O Si O O Si O Hf O O O O Hf Hf O O Hf O O Hf O O Hf O Hf O O O O O Hf O Hf O O O O O O O Hf O O O Hf Hf Hf O O Hf O Hf Hf O O O Hf Hf Hf O O O O O O Hf Hf Hf O O Hf O O O O O O Hf O Tm O Al O Al O O Tm O O Al O O Tm O Al O Tm O", "tags": "00010111010101100110000000010110111000000010110111001100010111111011110112222121121122112121222212112222122121122112121222111122211211121111121211111111111111111111", "positions_angstrom": [[1.98, 3.914, 7.988], [7.871, 2.614, 8.106], [5.545, 5.747, 6.61], [5.529, 8.428, 10.687], [4.013, 0.08, 6.03], [2.36, 2.189, 11.403], [3.929, 5.56, 10.449], [0.839, 4.689, 11.777], [9.98, 6.447, 5.228], [8.822, 1.759, 17.008], [4.756, 4.007, 8.378], [4.46, 9.899, 12.69], [0.583, 4.335, 8.718], [7.253, 9.897, 9.501], [4.135, 8.943, 11.437], [0.914, 9.46, 8.968], [7.845, 2.907, 6.491], [1.149, 3.102, 11.94], [2.107, 10.418, 9.537], [8.814, 4.104, 5.97], [8.344, 1.584, 5.656], [6.611, 7.559, 8.287], [1.002, 4.284, 5.574], [5.262, 9.753, 6.646], [1.362, 9.98, 6.454], [8.335, 0.04, 6.178], [10.143, 5.045, 6.069], [9.351, 2.083, 15.508], [5.351, 8.254, 6.023], [3.866, 8.241, 16.68], [0.819, 9.02, 15.056], [2.798, 0.661, 8.282], [8.338, 3.69, 10.486], [8.009, 0.005, 10.834], [5.734, 5.66, 15.698], [9.176, 7.733, 5.867], [5.084, 4.227, 6.808], [10.095, 8.07, 7.164], [2.203, 3.553, 6.4], [0.196, 9.522, 7.519], [6.27, 3.27, 6.24], [4.989, 9.603, 8.233], [4.16, 0.741, 13.595], [9.394, 0.018, 7.433], [8.98, 1.127, 10.154], [4.448, 4.096, 9.96], [2.123, 1.965, 6.095], [3.536, 6.067, 11.953], [0.472, 0.139, 17.753], [5.802, 3.852, 10.802], [6.756, 10.362, 6.517], [8.835, 9.25, 5.249], [3.337, 7.667, 11.961], [7.032, 0.81, 11.835], [10.26, 2.956, 8.89], [2.582, 0.539, 6.682], [6.294, 7.138, 6.74], [3.239, 9.585, 10.294], [7.734, 7.048, 6.059], [8.564, 6.374, 16.667], [3.331, 0.43, 14.96], [7.195, 4.224, 11.501], [7.48, 5.746, 12.013], [2.126, 5.447, 12.392], [1.608, 1.006, 10.602], [10.331, 5.324, 7.671], [3.355, 2.99, 10.401], [0.743, 5.03, 10.172], [8.81, 2.548, 9.433], [7.319, 3.451, 12.954], [3.7, 4.014, 5.992], [6.095, 8.85, 9.177], [10.167, 5.251, 18.86], [1.822, 7.29, 22.244], [5.319, 0.607, 23.772], [0.071, 0.92, 21.945], [5.318, 3.414, 23.71], [8.703, 7.182, 14.339], [8.822, 2.039, 22.239], [8.334, 6.134, 18.628], [8.882, 2.4, 19.941], [1.819, 0.607, 23.767], [3.438, 3.2, 19.544], [3.254, 1.586, 18.211], [5.323, 8.667, 23.718], [5.322, 7.291, 22.248], [3.023, 9.588, 17.14], [7.023, 0.458, 18.35], [3.572, 9.955, 23.343], [3.738, 4.606, 18.127], [0.073, 9.957, 23.341], [5.769, 2.592, 17.231], [3.571, 0.921, 21.952], [8.822, 5.854, 23.769], [5.317, 5.853, 23.771], [7.075, 8.699, 21.766], [1.579, 10.49, 15.88], [0.071, 6.173, 21.949], [1.206, 3.673, 16.017], [5.338, 7.663, 20.199], [1.82, 5.853, 23.765], [3.571, 6.174, 21.949], [1.818, 3.414, 23.704], [7.071, 6.175, 21.956], [3.124, 3.553, 15.555], [3.565, 3.443, 21.754], [0.069, 4.703, 23.334], [9.635, 3.721, 15.368], [0.071, 8.694, 21.763], [1.673, 2.079, 20.112], [1.727, 6.059, 18.461], [3.567, 4.704, 23.336], [5.32, 2.039, 22.242], [1.2, 5.633, 16.456], [0.481, 1.676, 15.373], [7.072, 9.957, 23.348], [5.317, 2.451, 20.028], [1.82, 2.039, 22.236], [0.11, 3.488, 19.63], [1.824, 8.665, 23.713], [8.82, 3.415, 23.708], [0.066, 3.445, 21.751], [4.74, 4.122, 16.496], [6.839, 9.109, 19.617], [3.589, 8.602, 19.694], [5.383, 8.865, 16.635], [7.069, 3.448, 21.756], [7.071, 0.924, 21.958], [8.823, 8.666, 23.721], [0.388, 7.663, 17.973], [5.528, 1.431, 14.092], [7.069, 4.704, 23.34], [0.113, 8.783, 19.606], [7.041, 2.575, 18.981], [8.924, 7.406, 20.14], [8.826, 0.608, 23.769], [7.276, 7.897, 16.055], [1.917, 4.608, 19.867], [7.102, 7.762, 18.198], [8.631, 9.248, 11.61], [7.235, 4.514, 18.702], [3.58, 8.697, 21.762], [8.557, 9.329, 16.427], [8.822, 7.293, 22.249], [3.447, 7.316, 18.008], [10.404, 7.36, 15.85], [0.956, 3.025, 17.817], [4.929, 6.716, 14.483], [8.934, 9.825, 19.305], [8.808, 0.112, 17.679], [3.565, 7.43, 15.346], [4.637, 5.761, 13.077], [4.959, 0.503, 17.333], [1.814, 7.358, 20.104], [4.957, 9.984, 19.269], [1.752, 0.831, 18.807], [10.122, 5.074, 12.72], [3.226, 1.668, 12.652], [8.557, 5.023, 13.978], [8.418, 1.471, 14.392], [7.073, 1.703, 13.307], [6.215, 7.911, 14.238], [7.578, 7.785, 12.588], [1.902, 9.884, 19.792]]}, "structure_after_r2SCAN": {"cell_angstrom": [10.5, 10.5, 29.0], "elements": "O O O O O Si O Si O O O O Si O Si O Si O Si O O O O Si O Si Si Si O Si O O O Si O Si Si O Si Si O O Si O O Si O Si O O O O O O O Si Si O O O O Si O O O O O O Si O O Si O Hf O O O O Hf Hf O O Hf O O Hf O O Hf O Hf O O O O O Hf O Hf O O O O O O O Hf O O O Hf Hf Hf O O Hf O Hf Hf O O O Hf Hf Hf O O O O O O Hf Hf Hf O O Hf O O O O O O Hf O Tm O Al O Al O O Tm O O Al O O Tm O Al O Tm O", "tags": "00010111010101100110000000010110111000000010110111001100010111111011110112222121121122112121222212112222122121122112121222111122211211121111121211111111111111111111", "positions_angstrom": [[1.98, 3.914, 7.988], [7.871, 2.614, 8.106], [5.545, 5.747, 6.61], [5.598, 8.453, 10.631], [4.013, 0.08, 6.03], [2.301, 2.166, 11.388], [3.782, 5.511, 10.301], [0.761, 4.717, 11.824], [9.98, 6.447, 5.228], [8.928, 1.323, 16.829], [4.756, 4.007, 8.378], [4.609, 9.898, 12.636], [0.583, 4.335, 8.718], [7.318, 9.9, 9.364], [4.218, 8.931, 11.412], [0.914, 9.46, 8.968], [7.845, 2.907, 6.491], [1.209, 3.157, 12.05], [2.1, 10.419, 9.543], [8.814, 4.104, 5.97], [8.344, 1.584, 5.656], [6.611, 7.559, 8.287], [1.002, 4.284, 5.574], [5.262, 9.753, 6.646], [1.362, 9.98, 6.454], [8.335, 0.04, 6.178], [10.143, 5.045, 6.069], [9.321, 1.609, 15.267], [5.351, 8.254, 6.023], [3.983, 7.629, 16.286], [1.063, 8.544, 14.636], [2.798, 0.661, 8.282], [8.333, 3.678, 10.431], [8.047, -0.058, 10.73], [5.974, 4.851, 15.103], [9.176, 7.733, 5.867], [5.084, 4.227, 6.808], [10.095, 8.07, 7.164], [2.203, 3.553, 6.4], [0.196, 9.522, 7.519], [6.27, 3.27, 6.24], [4.989, 9.603, 8.233], [4.128, 0.683, 13.522], [9.394, 0.018, 7.433], [8.991, 1.131, 10.159], [4.393, 4.049, 9.932], [2.123, 1.965, 6.095], [3.468, 6.001, 11.823], [0.576, -0.415, 17.432], [5.754, 3.746, 10.736], [6.756, 10.362, 6.517], [8.835, 9.25, 5.249], [3.573, 7.601, 11.995], [6.961, 0.62, 11.717], [10.26, 2.956, 8.89], [2.582, 0.539, 6.682], [6.294, 7.138, 6.74], [3.205, 9.578, 10.358], [7.734, 7.048, 6.059], [8.703, 5.808, 16.075], [3.448, 0.158, 14.889], [7.147, 4.081, 11.435], [7.422, 5.565, 11.991], [1.97, 5.673, 12.304], [1.522, 1.031, 10.552], [10.331, 5.324, 7.671], [3.319, 2.936, 10.402], [0.642, 4.989, 10.206], [8.82, 2.531, 9.407], [7.328, 3.224, 12.827], [3.7, 4.014, 5.992], [6.131, 8.873, 9.128], [10.337, 4.59, 18.36], [1.969, 6.557, 21.749], [5.466, -0.126, 23.277], [0.218, 0.187, 21.45], [5.466, 2.681, 23.215], [8.811, 7.094, 14.052], [8.97, 1.307, 21.744], [8.552, 5.505, 18.071], [9.051, 1.7, 19.5], [1.966, -0.126, 23.272], [3.588, 2.564, 19.0], [3.35, 0.9, 17.778], [5.47, 7.934, 23.223], [5.47, 6.558, 21.753], [3.099, 8.934, 16.758], [7.161, -0.153, 18.052], [3.72, 9.222, 22.848], [3.93, 3.863, 17.509], [0.22, 9.224, 22.846], [5.932, 1.932, 16.809], [3.718, 0.188, 21.457], [8.969, 5.121, 23.274], [5.464, 5.12, 23.276], [7.223, 7.966, 21.272], [1.641, 10.008, 15.589], [0.218, 5.44, 21.455], [1.256, 3.113, 15.445], [5.499, 6.952, 19.699], [1.967, 5.12, 23.27], [3.718, 5.441, 21.454], [1.965, 2.681, 23.209], [7.218, 5.442, 21.461], [3.15, 2.988, 14.982], [3.712, 2.71, 21.259], [0.216, 3.97, 22.839], [9.591, 3.218, 15.057], [0.218, 7.961, 21.268], [1.797, 1.417, 19.628], [1.863, 5.349, 17.935], [3.715, 3.971, 22.841], [5.467, 1.306, 21.748], [1.348, 5.041, 15.925], [0.405, 1.1, 15.004], [7.22, 9.224, 22.853], [5.437, 1.782, 19.536], [1.967, 1.306, 21.741], [0.26, 2.808, 19.114], [1.972, 7.932, 23.218], [8.967, 2.682, 23.213], [0.214, 2.712, 21.256], [4.888, 3.31, 15.821], [6.974, 8.468, 19.202], [3.74, 7.877, 19.233], [5.492, 8.29, 16.288], [7.217, 2.715, 21.262], [7.219, 0.192, 21.463], [8.97, 7.933, 23.226], [0.5, 7.02, 17.43], [5.419, 1.571, 13.984], [7.217, 3.971, 22.846], [0.248, 8.06, 19.128], [7.202, 1.984, 18.558], [9.11, 6.682, 19.646], [8.973, -0.125, 23.274], [7.5, 7.571, 15.693], [2.083, 3.939, 19.378], [7.331, 7.175, 17.736], [8.726, 9.188, 11.431], [7.469, 3.914, 18.261], [3.727, 7.964, 21.267], [8.683, 9.023, 16.096], [8.97, 6.56, 21.754], [3.602, 6.626, 17.556], [10.685, 6.772, 15.216], [1.18, 2.54, 17.28], [5.117, 6.115, 14.144], [9.08, 9.166, 18.97], [8.959, -0.366, 17.455], [3.728, 6.793, 14.97], [4.541, 5.289, 12.766], [5.086, -0.116, 17.006], [1.936, 6.635, 19.595], [5.076, 9.314, 18.903], [1.941, 0.094, 18.47], [10.105, 5.016, 12.888], [3.089, 1.479, 12.6], [8.344, 4.784, 14.052], [8.232, 1.026, 14.276], [7.005, 1.521, 13.169], [6.296, 7.412, 13.958], [7.702, 7.619, 12.339], [2.044, 9.149, 19.4]]}, "notes_on_the_results": {"known_limit": "Where our DFT code holds a lanthanide's 4f shell in the core, it uses pslibrary's PAW files with an added f projector. That projector was set by agreement with VASP, so a repeat in VASP isn't wholly independent. "}, "run_times": ["melt and quench of 2 cells with the learned potential PET-MAD, 64 runs (164 atoms): 3,037 to 5,929 s each on 4 vCPUs (AMD EPYC, Intel Xeon).", "r²SCAN relaxation in our DFT code, 127 runs (164 atoms): 94 to 840 s each on 16 vCPUs (AMD EPYC, Intel Xeon).", "HSE06 single point in our DFT code, 4 runs (164 atoms): 530 to 1,198 s each on 16 vCPUs (AMD EPYC, Intel Xeon)."]}